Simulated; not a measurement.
{"formula": "Mg2P2O7", "space_group": "P2_1/c", "property": "refractive index and optical absorption", "method": {"name": "r²SCAN by independent particles, moved to HSE06's gap, without excitons, local fields, phonons or spin–orbit coupling", "program": "dft", "known_error": "In our tests on 54 crystals with direct gaps over 1.2 eV, it missed the refractive index measured below the gap by 3% on average, while Abbe numbers were about a quarter too high, and absorption near the edge was often only half the measured."}, "notes": ["The onsets share the error of HSE06's gap. In our tests on 19 crystals other than halides to which it gave over 6 eV, HSE06 missed the measured gap, mostly an edge of absorption, by 0.65 eV on average, and was usually too narrow.", "The remaining notes are on the crystal's structure and ground state.", "The gap in r²SCAN is typically 20 to 30% too narrow, by our tests."], "structure": {"cell": {"a": 6.954, "b": 8.29, "c": 9.07, "beta": 113.76}, "sites": [["Mg", "4e", 0.1967, 0.06, 0.3235], ["Mg", "4e", 0.2677, 0.0703, 0.8904], ["P", "4e", 0.0304, 0.7258, 0.9665], ["P", "4e", 0.4422, 0.732, 0.2589], ["O", "4e", 0.019, 0.0902, 0.6563], ["O", "4e", 0.0526, 0.6114, 0.3959], ["O", "4e", 0.124, 0.236, 0.4529], ["O", "4e", 0.2501, 0.6702, 0.0992], ["O", "4e", 0.3782, 0.2412, 0.2965], ["O", "4e", 0.3848, 0.6103, 0.811], ["O", "4e", 0.4774, 0.5974, 0.3816]], "relaxed_in": "r²SCAN", "starting_structure": "a calculated one from the Materials Project"}, "values": {"refractive_index_at_long_wavelengths": 1.6, "electronic_permittivity": 2.56, "refractive_index_at_589_nm": 1.61, "refractive_index_at_589_nm_by_polarisation": {"nearly perpendicular to the ab plane": 1.6, "at 6° from a": 1.61, "along b": 1.61}, "birefringence_at_long_wavelengths": 0.011, "birefringence_at_589_nm": 0.011, "abbe_number": 89, "onset_of_direct_absorption_at_1_per_μm_eV": 7.99, "onset_above_band_gap_eV": 0.71, "onset_of_direct_absorption_at_10_per_μm_eV": 9.18, "direct_absorption_at_589_nm_per_μm": 0, "efficiency_of_an_ideal_solar_cell_0.5_μm_thick_by_direct_absorption_percent": 0.0}, "measured": ["Measured: refractive index 1.604 (monoclinic, at 589 nm, anisotropic crystal).", "Measured: refractive index 1.602."], "ground_state": {"method": "r²SCAN", "program": "dft", "energy_above_hull_meV_per_atom": 0, "magnetic_order": "none"}, "notes_on_the_results": {"notes": ["Every transition is moved up by 1.16 eV, which makes the least direct gap 7.33 eV, as in HSE06. The band gap in HSE06 is 7.28 eV, and without phonons nothing is absorbed between the two.", "The transition across r²SCAN's least direct gap, at Γ, is forbidden or nearly so: its Kane energy 2|p|²/m is under 0.01 eV. The first transition at that point whose mean Kane energy is 1 eV or more lies 0.99 eV higher.", "Direct absorption that is under 1 per μm, but can still matter in a thick piece, begins at the least direct gap of 7.33 eV.", "Some polarisation reaches 1 per μm at 7.90 eV, and at 8.32 eV all of them do, a spread of 0.42 eV. The first polarisation lies at 9° from c and the last perpendicular to the bc plane, 82° apart.", "Up to 14 eV, the mean ε₂, smoothed, has a peak of 3.6 at 12.4 eV."]}, "run_times": {"this_property": ["HSE06 single point with band energies (44 atoms, 12 k-points, bands at 6 k-points): 40 s on 16 vCPUs (AMD EPYC).", "r²SCAN single point with independent-particle optics, 2 runs (44 atoms, 36 k-points): 18 s (1 k-point for the optics, 80 empty bands) and 12 min (119 empty bands) on 16 vCPUs (AMD EPYC).", "Together these used 3.5 vCPU-hours."]}}